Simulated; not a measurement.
{"formula": "Sc3AgO", "space_group": "Pm-3m", "property": "orbital make-up of the electronic states", "method": {"name": "r²SCAN, with Löwdin's projections of the states", "program": "our DFT code", "known_error": "In our tests on 61 crystals, our DFT code and VASP agreed within 0.05 eV on a centre and 1 point on a share nine times in ten, but another choice of orbitals often changes a share by 10 to 60% of itself, and typically moves a centre by 0.1 eV, or by 0.3 for an early metal's d and 0.7 for a metal's p."}, "notes": ["Our DFT code projects the states on free atoms' orbitals, made orthogonal by Löwdin's method, and our own script averages over energy, so counts and shares are approximate.", "A shell's centre is the mean energy of the middle 80% of its filled states, over all its element's atoms, and its marks are the means around their 10% and 90% points. Its count includes its share of the bonds, so a formally empty shell has one too.", "What a shell has below the lowest energy that is counted, as in the 2s bands of N, O and F, is left out, so its count can be short.", "Energies are from the Fermi level, and states are counted down to −12 eV. A shell may have gaps between its marks, so its centre is a mean and needn't be a level. Weight in a distant band can pull a mark far out, and the centre too.", "Densities of states are of both spins, and are converged to about 5%, except beside narrow peaks and in dips. Those at the Fermi level are averaged over about 0.1 eV, so beside a steep edge they take in its tail.", "The rest of the states lies in shells that aren't named, such as most elements' outer s, or in no orbital, as between the atoms. Most metals' empty p shells aren't projected on, so their neighbours' counts and shares take in part of that weight.", "The d shell of Sc is wide enough to take in part of the neighbours' states, so its weight in the filled states and at the Fermi level can be too high."], "values": {"filled_shells": {"Sc 3d": {"electrons_per_atom": 1.8, "centre_eV": -1.52, "lower_mark_eV": -6.3, "upper_mark_eV": -0.1}, "Ag 4d": {"electrons_per_atom": 9.7, "centre_eV": -4.74, "lower_mark_eV": -4.9, "upper_mark_eV": -4.5}, "O 2p": {"electrons_per_atom": 4.9, "centre_eV": -6.86, "lower_mark_eV": -7.5, "upper_mark_eV": -6.1}}, "states_at_the_fermi_level_per_eV_per_atom": 0.75, "mean_states_per_eV_per_atom_in_ranges_from_the_fermi_level": {"−1.5 to 0 eV": 0.71, "−0.3 to 0 eV": 1.64, "0 to 0.3 eV": 0.37, "0 to 1.5 eV": 0.71}, "shares_at_the_fermi_level_percent": {"Sc 3d": 75, "Ag 4d": 2, "the rest": 23}, "states_at_the_fermi_level_per_eV_per_atom_of_its_element": {"Sc 3d": 0.93, "Ag 4d": 0.064, "O 2p": 0.005}}, "structure": {"cell": {"a": 4.388}, "sites": [["Sc", "3c", 0, 0.5, 0.5], ["Ag", "1a", 0, 0, 0], ["O", "1b", 0.5, 0.5, 0.5]], "relaxed_in": "r²SCAN", "starting_structure": "a calculated one from the Open Quantum Materials Database"}, "ground_state": {"method": "r²SCAN", "program": "our DFT code", "energy_above_hull_meV_per_atom": 38, "magnetic_order": "none"}, "notes_on_the_results": {"notes": ["Within 1.5 eV of the Fermi level the density of states, per eV and atom and averaged over about 0.1 eV, is highest (2.03) at −0.15 eV. It stays above half of that from −0.28 to −0.03 eV. Within 1.5 eV of the Fermi level it is lowest (0.32) at the lower end of that range.", "The remaining notes are on the crystal's structure and ground state.", "The crystal lies 38 meV per atom above another structure of this formula, one from OQMD in space group I4/mcm."]}, "run_times": {"this_property": ["Our DFT code, r²SCAN single point with density of states (5 atoms, 8×8×8 k-mesh, 15×15×15 k-mesh for the density of states): 12 s on 4 vCPUs (AMD EPYC)."]}}